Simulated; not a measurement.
{"property": "migration barrier of a dopant or an impurity", "host": "ZnO", "host_structure": "wurtzite", "guest": "H", "defect": "interstitial H", "charge": 1, "unpaired_electrons": 0, "choice_of_charge": "A rough first look in r²SCAN tried the charges +1 and −1, and set aside −1, for which it had no lowest form that held its carriers. This one was taken as the only one left. It needn't be the stable one at a given Fermi level.", "definition": "The highest point of the lowest path that was found on which the guest can travel without end in at least one direction, counted from the defect's lowest form (a form is a relaxed local minimum), at a fixed charge and spin. As for diffusion in equilibrium, the path needn't pass through that form, though a guest that starts there has to get out of it first. The guest may take a host atom's site while that atom stays beside it (within 3.3 Å for the lowest form, unless the path has a lower one, and about 4.7 Å on the way, or 0.3 Å more in the larger cell). It leaves out the energy to form the defect, and any trapping at others.", "method": "Plane-wave PAW DFT in our DFT code, on the host's r²SCAN lattice, with the supercell fixed and all atoms free. Forms were relaxed from many starts and joined by climbing-image elastic bands, in r²SCAN at 420 eV, in 96 sites with one mean-value k-point. The search then went on from its low forms and hops in 300 sites with one mean-value k-point. In all it took 67 relaxations and 54 bands in r²SCAN. r²SCAN's barrier is from single points on the deciding structures, at 520 eV with 2×2×2 k-points. HSE06's adds to each of those the change from r²SCAN to HSE06 in the 96-site cell, where both relaxed the forms and the bands. HSE06 had no search of its own. The barrier has no spin polarisation. Single points at 420 eV, with the searches' k-points, then tested the lowest form and the highest saddle against r²SCAN's triplet and, if that lay under 2.5 eV above, against a start with opposite spins. Warnings about magnetism can come from those. A charged cell has a uniform background, and no correction, which would nearly cancel in a barrier. There is no zero-point, thermal, spin–orbit or added dispersion term.", "known_errors": "Against measured barriers of interstitials, r²SCAN missed 13 in covalent semiconductors, mostly silicon, by 0.11 eV on average (at worst 0.75 too low); 5 of H, Li and He in TiO₂, SnO₂ and In₂O₃ by 0.42 eV on average (at worst 1.15 too low); and 10 loosely measured ones, most in nitrides, by 0.43 eV on average (at worst 1.15 too low). HSE06 did about as well. None was of a halogen or in HfO₂, ZrO₂ or Al₂O₃, and a measured barrier can include trapping or be along a harder direction. The search can miss a lower form or path. A second one, with other random starts and twice the effort, moved 3 of 97 barriers by over 0.1 eV. VASP, on the same structures, came within 0.02 eV of 18 r²SCAN barriers of closed-shell defects in hosts with a gap, on average, and 0.11 at worst.", "migration_barrier_eV": {"r2SCAN": 0.71, "HSE06": 0.74}, "r2SCAN_barrier_is_for_travel": "in all three dimensions", "directions": {"about": "These are r²SCAN's as relaxed, and those by extent count from form A. Directions and planes are in the conventional cell, and stand for their equivalents, which together may span more dimensions than one path does. All but the lowest had a lighter search, and so are upper bounds.", "r2SCAN_barriers_by_extent_of_travel_eV": {"in all three dimensions": 0.71}}, "path": {"about": "Structures and energies here are r²SCAN's as relaxed, before the final single points, and energies count from form A. A letter stands for all of a form's copies by symmetry, and a hop may be taken either way. Up to five of the lowest forms are listed, with those on the path. Other atoms than those named may lie well off their sites.", "forms": {"A": {"r2SCAN_energy_eV": 0.0, "is": "H 0.7 Å from a site of O. Nearest to the guest are 1 O at 0.96 Å."}, "B": {"r2SCAN_energy_eV": 0.15, "is": "H 0.7 Å from a site of O. Nearest to the guest are 1 O at 0.96 Å."}, "C": {"r2SCAN_energy_eV": 0.15, "is": "H between the sites. Nearest to the guest are 1 O at 0.98 Å."}, "D": {"r2SCAN_energy_eV": 0.22, "is": "H between the sites. Nearest to the guest are 1 O at 0.98 Å."}}, "hops": [{"hop": 1, "between": ["A", "C"], "largest_moves": "H by 2.8 Å", "r2SCAN_energies_along_it_eV": [0.0, 0.08, 0.71, 0.24, 0.16, 0.15, 0.16], "is_the_highest": true}], "a_sequence_of_hops_that_repeats": [1, 1], "at_the_highest_saddle": "Nearest to the guest are 2 O at 1.25 to 1.26 Å and 1 Zn at 1.89 Å."}, "r2SCAN_as_relaxed_by_sites_in_the_supercell_eV": {"96": 0.71, "300": 0.71, "96, for the larger cell's form and saddle": 0.71}, "structures": {"about": "The cells are the host's r²SCAN ones. The atoms are those within 4.5 Å of the guest, in Å from it, as r²SCAN relaxed them. The saddle needn't lie beside the lowest form.", "space_group": "P6_3mc (186)", "conventional_cell_ang": [[3.235, 0.0, 0.0], [-1.618, 2.802, 0.0], [0.0, 0.0, 5.211]], "supercell_ang": [[0.0, 0.0, -15.634], [8.088, -14.008, 0.0], [-8.088, -14.008, 0.0]], "lowest_form": ["H 0.00 0.00 0.00", "O 0.00 0.00 0.96", "Zn 0.01 -0.01 -2.08", "Zn -1.72 0.99 1.46", "Zn 1.73 0.99 1.45", "Zn 0.01 -2.00 1.45", "O -1.64 0.95 -1.92", "O 1.66 0.94 -1.92", "O 0.01 -1.91 -1.92", "O -1.61 2.79 0.74", "O -3.22 -0.01 0.74", "O 1.62 2.79 0.74", "O -1.61 -2.80 0.74", "O 3.24 -0.01 0.74", "O 1.63 -2.80 0.74", "Zn -1.61 2.81 -1.24", "Zn -3.24 -0.01 -1.24", "Zn 1.63 2.80 -1.24", "Zn -1.62 -2.81 -1.24", "Zn 3.25 -0.01 -1.24", "Zn 1.64 -2.81 -1.24", "O -1.61 0.93 3.40", "O 1.63 0.93 3.40", "O 0.01 -1.87 3.40", "Zn 0.01 3.74 1.38", "Zn -3.23 -1.88 1.38", "Zn 3.25 -1.88 1.38", "Zn 0.01 -0.01 4.03", "O 0.01 3.72 -1.87", "O -3.22 -1.87 -1.87", "O 3.24 -1.87 -1.87", "O 0.01 -0.01 -4.34", "Zn -1.72 0.99 -3.95", "Zn 1.74 0.99 -3.95", "Zn 0.01 -2.00 -3.95"], "highest_saddle": ["H 0.00 0.00 0.00", "O 0.53 -0.31 -1.09", "O -0.73 0.42 0.94", "Zn -1.26 0.73 -1.21", "Zn 0.85 -0.49 1.94", "Zn 0.68 -2.31 -0.74", "Zn 2.34 0.57 -0.74", "O 2.37 0.52 1.23", "O 0.74 -2.31 1.23", "Zn -0.85 2.33 1.73", "Zn -2.44 -0.43 1.73", "O -2.67 -0.46 -1.51", "O -0.94 2.54 -1.51", "Zn 0.67 -0.38 -3.40", "Zn -2.55 -2.31 -0.81", "Zn 0.73 3.36 -0.81", "O 0.74 3.31 1.16", "O -2.50 -2.30 1.16", "O -0.92 -3.21 -1.42", "O 2.32 2.40 -1.42", "Zn 2.36 2.40 1.83", "Zn -0.90 -3.24 1.83", "O 0.73 -0.42 3.86", "O -0.96 0.55 -3.93", "O 2.30 -3.18 -1.41", "O 3.90 -0.40 -1.41", "O -4.08 0.51 1.15", "O -2.48 3.28 1.15", "Zn -4.25 0.53 -0.81", "Zn -2.59 3.41 -0.81", "Zn -0.93 2.50 -3.51", "Zn -2.63 -0.45 -3.51", "Zn 3.99 -0.42 1.84", "Zn 2.36 -3.25 1.84", "O -2.47 -0.41 3.71", "O -0.89 2.35 3.71"]}, "warnings_in_any_run_including_those_set_aside": {"cutoff_below_recommended": "The cutoff of 420 eV is below the recommended 500 eV.", "neb_end_point": "The last end point is at least 0.012 eV higher than another geometry on the same side of the energy maximum, so the barrier from this end point is underestimated.", "lost_moment": "An atom or the cell lost its initial magnetic moment."}, "run_times": ["a first look at one charge, with several r²SCAN relaxations side by side, in our DFT code (97 atoms): 208 s on 16 vCPUs (AMD EPYC).", "a stretch of the search, which is many r²SCAN relaxations and elastic bands, in our DFT code, 2 runs (97 to 301 atoms): 4,493 to 4,530 s each on 16 vCPUs (AMD EPYC).", "r²SCAN single point, in our DFT code, 2 runs (97 atoms): 23 to 26 s each on 16 vCPUs (AMD EPYC).", "r²SCAN single point, at the higher cutoff and on the finer mesh, in our DFT code, 4 runs (301 atoms): 424 to 527 s each on 16 vCPUs (AMD EPYC).", "relaxations in r²SCAN and then in HSE06, in our DFT code, 2 runs (97 atoms): 101 to 111 s each on 16 vCPUs (AMD EPYC).", "elastic bands in r²SCAN and then in HSE06, with their ends' relaxations, in our DFT code, 2 runs (97 atoms): 548 to 665 s each on 16 vCPUs (AMD EPYC).", "HSE06 single point, in our DFT code (97 atoms): 67 s on 16 vCPUs (AMD EPYC).", "r²SCAN single points that test a closed shell against spin-polarised states, in our DFT code (301 atoms): 877 s on 16 vCPUs (AMD EPYC).", "r²SCAN and HSE06 single points that test a closed shell against spin-polarised states, in our DFT code, 2 runs (97 atoms): 516 to 527 s each on 16 vCPUs (AMD EPYC)."]}